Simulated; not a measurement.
{"formula": "Ba2PdThO6", "space_group": "Fm-3m", "property": "relaxed structure and formation energy", "method": {"name": "r²SCAN", "program": "our DFT code", "known_error": "On oxides and halides in our tests, it missed measured formation enthalpies by 0.07 eV per atom and volumes by 1% on average. Its competing phases and elements may have used any of our builds. Put on one zero, their energies agreed within 0.13 meV per atom in nine of ten, but about one magnetic run in fifty ended in another state."}, "notes": ["A learned potential took the relaxation's first steps, and DFT finished it. No distortion of lower symmetry was looked for, except any that an order of spins or orbitals brings, so the crystal may be unstable against one.", "The values with spin–orbit coupling rest on a further run, with no atom moved. All the others leave it out. In our tests on ThN and ThTe, the coupling raised the formation energy by 0.01 eV per atom in our DFT code, but by 0.06 and 0.03 in VASP.", "The hull is built from a list of measured and predicted phases of these elements, in the same method. Most of those were relaxed by a learned potential and then loosely by DFT, which in a few left the potential's cell as it was.", "In our tests the cohesive energies of 22 transition metals missed by 0.4 eV per atom on average, and a compound carries its elements' errors in proportion.", "In our tests the cohesive energies of Th to Cm missed by up to 1 eV per atom.", "The formation energy is relative to bcc Ba, fcc Pd (ferromagnetic in r²SCAN, unlike the real metal; the moments lower that metal by about 10 meV per Pd atom), fcc Th and O₂ molecules.", "Our list of phases has no other structure of this formula, so none was compared.", "Thorium has no stable isotope, so this crystal is radioactive.", "In our tests on compounds of Rh, Ir, Pd, Pt or Au with oxygen or a halogen, the gap in r²SCAN was typically 30 to 50% narrower than HSE06's, which may itself be too wide."], "structure": {"cell": {"a": 8.512}, "sites": [["Ba", "8c", 0.25, 0.25, 0.25], ["Pd", "4a", 0, 0, 0], ["Th", "4b", 0.5, 0.5, 0.5], ["O", "24e", 0.2356, 0, 0]], "relaxed_in": "r²SCAN", "before_relaxation": {"source": "a calculated one from the Alexandria database", "space_group": "Fm-3m", "cell": {"a": 8.597}, "sites": [["Ba", "8c", 0.25, 0.25, 0.25], ["Pd", "4a", 0, 0, 0], ["Th", "4b", 0.5, 0.5, 0.5], ["O", "24e", 0.2374, 0, 0]]}}, "values": {"formation_energy_eV_per_atom": -2.659, "energy_above_hull_meV_per_atom": 14, "cohesive_energy_eV_per_atom": 5.77, "band_gap_eV": 2.17, "gap_is_direct": true, "least_direct_gap_eV": 2.17, "density_g_per_cm3": 7.64, "volume_Å3_per_atom": 15.42, "magnetic_order": "none", "formation_energy_with_spin_orbit_eV_per_atom": -2.666, "band_gap_with_spin_orbit_eV": 2.13, "least_direct_gap_with_spin_orbit_eV": 2.13, "dimensions_of_bonding": 3, "is_polar": false, "nearest_neighbours_Å": {"Pd–O": 2.01, "Th–O": 2.25, "Ba–O": 3.01}, "neighbours": {"Ba": "12 O at 3.01 Å [BaO₁₂ cuboctahedron]", "Pd": "6 O at 2.01 Å [PdO₆ octahedron]", "Th": "6 O at 2.25 Å [ThO₆ octahedron]", "O": "1 Pd at 2.01 Å, 1 Th at 2.25 Å and 4 Ba at 3.01 Å"}, "shortest_distances_of_other_pairs_Å": {"Ba–Pd": 3.69, "Ba–Th": 3.69}, "lowest_mixture_of_other_formulas": [{"formula": "Ba5Pd2O9", "space_group": "P321", "share_of_atoms": 0.533, "formation_energy_eV_per_atom": -2.133, "structure_is_by_analogy": true}, {"formula": "ThO2", "space_group": "Fm-3m", "share_of_atoms": 0.3, "formation_energy_eV_per_atom": -4.194, "structure_is_from": "the Materials Project"}, {"formula": "BaPdO3", "space_group": "P6_3cm", "share_of_atoms": 0.167, "formation_energy_eV_per_atom": -1.664, "structure_is_by_analogy": true}], "energy_above_that_mixture_meV_per_atom": 14}, "notes_on_the_results": {"notes": ["Through its 12 O, Ba shares faces with 6 Ba, 4 Pd and 4 Th, and corners with 12 Ba. Through its 6 O, Pd shares faces with 8 Ba, and corners with 6 Th. Through its 6 O, Th shares faces with 8 Ba, and corners with 6 Pd.", "No moments survive from a start with parallel spins.", "The band gap is direct, at X. The conduction bands are as low at Γ, to within 0.01 eV."]}, "run_times": {"relaxation_and_ground_state": ["The learned potential PET-MAD, first guess at the structure, which DFT may not use (10 atoms): 19 s on 4 vCPUs (AMD EPYC).", "Our DFT code, r²SCAN single point, 3 runs (10 atoms): from 5 s (4×4×4 k-mesh) to 8 s (6×6×6 k-mesh) on 4 vCPUs (AMD EPYC), summing to 21 s.", "Our DFT code, r²SCAN relaxation (10 atoms, 4×4×4 k-mesh, 5 steps): 6 s on 4 vCPUs (AMD EPYC).", "Our DFT code, r²SCAN single point with band energies, 2 runs (10 atoms, 4×4×4 k-mesh): 6 s (bands at 32 k-points) and 7 s (bands at 12 k-points) on 4 vCPUs (AMD EPYC).", "Our DFT code, r²SCAN+SOC single point with band energies (10 atoms, 4×4×4 k-mesh, bands at 9 k-points): 12 s on 4 vCPUs (AMD EPYC).", "Together these used 4.7 vCPU-minutes."]}}